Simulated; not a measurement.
{"formula": "Na2LiTlCl4", "space_group": "Cmcm", "property": "spin–orbit splittings at the band edges", "method": {"name": "r²SCAN with spin–orbit coupling", "program": "dft", "known_error": "In our tests on 11 semiconductors with no atom heavier than tellurium, r²SCAN's split-off energies were typically 5% under the measured ones (in Carrier and Wei, arXiv:cond-mat/0403409), while its gaps are usually too narrow, and its spin splittings have had only one test against measurement (Sakano et al., arXiv:1205.3005)."}, "notes": ["The bands, and so the gap, were made self-consistent with spin–orbit coupling, with no atom moved.", "The crystal has an inversion, which with time reversal keeps every level twofold, so no band's spins are split.", "Coordinates of k are in the reciprocal axes of the conventional cell.", "The remaining notes are on the crystal's structure and ground state.", "Without spin–orbit coupling, the gap in r²SCAN+rVV10 of a halide of Tl or Pb is typically about 10% too narrow.", "With spin–orbit coupling a gap in r²SCAN+rVV10 is usually too narrow, so it needn't be nearer the real one than the gap without."], "values": {"r²SCAN_gap_without_the_coupling_eV": 4.72, "r²SCAN_gap_with_the_coupling_eV": 4.32, "valence_top_at": "zone-boundary point k = (0, 1, 0)", "conduction_bottom_at": "near k = (0.51, 0, 0)", "valence_spin_splitting_meV": 0, "valence_spin_splitting_coefficient_α_eV_Å": 0, "conduction_spin_splitting_meV": 0, "conduction_spin_splitting_coefficient_α_eV_Å": 0}, "structure": {"cell": {"a": 4.008, "b": 13.733, "c": 13.674}, "sites": [["Na", "8f", 0, 0.3719, 0.048], ["Li", "4c", 0, 0.8411, 0.25], ["Tl", "4c", 0, 0.1141, 0.25], ["Cl", "4a", 0, 0, 0], ["Cl", "4c", 0, 0.429, 0.25], ["Cl", "8f", 0, 0.2594, 0.616]], "relaxed_in": "r²SCAN+rVV10", "starting_structure": "a calculated one from the Alexandria database"}, "ground_state": {"method": "r²SCAN+rVV10", "program": "dft", "energy_above_hull_meV_per_atom": 27, "magnetic_order": "none"}, "notes_on_the_results": {"notes": ["Without the coupling, neither edge is a threefold level that lies clear of the other bands, so no split-off energy is given."]}, "run_times": {"this_property": ["r²SCAN single point, 2 runs (16 atoms): 11 s (96 k-points) and 13 s (24 k-points) on 4 vCPUs.", "r²SCAN single point with band energies (16 atoms, 24 k-points, bands at 60 k-points): 9 s on 16 vCPUs (Intel Xeon).", "r²SCAN single point with band energies (16 atoms, 24 k-points, bands at 17 k-points): 18 s on 4 vCPUs (Intel Xeon).", "r²SCAN+SOC single point with band energies (16 atoms, 24 k-points, with a search for the band edges over many further k-points): 28 s on 16 vCPUs (Intel Xeon).", "Together these used 13 vCPU-minutes."]}}